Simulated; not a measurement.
{"formula": "Ba6AsN2Br3", "space_group": "C2/m", "property": "orbital make-up of the electronic states", "method": {"name": "r²SCAN+rVV10, with Löwdin's projections of the states", "program": "our DFT code", "known_error": "In our tests on 61 crystals, our DFT code and VASP agreed within 0.05 eV on a centre and 1 point on a share nine times in ten, but another choice of orbitals often changes a share by 10 to 60% of itself, and typically moves a centre by 0.1 eV, or by 0.3 for an early metal's d and 0.7 for a metal's p."}, "notes": ["Our DFT code projects the states on free atoms' orbitals, made orthogonal by Löwdin's method, and our own script averages over energy, so counts and shares are approximate.", "A shell's centre is the mean energy of the middle 80% of its filled states, over all its element's atoms, and its marks are the means around their 10% and 90% points. Its count includes its share of the bonds, so a formally empty shell has one too.", "What a shell has below the lowest energy that is counted, as in the 2s bands of N, O and F, is left out, so its count can be short.", "Energies are from the valence-band top, and states are counted down to −12 eV, or −17 for Ba 5p and As 4s. A shell may have gaps between its marks, so its centre is a mean and needn't be a level. Weight in a distant band can pull a mark far out, and the centre too.", "The shares of the highest filled and the lowest empty state are means over any states that are degenerate with them. Those within 0.3 eV can differ, since a flatter band nearby can outweigh that state.", "The rest of the states lies in shells that aren't named, such as most elements' outer s, or in no orbital, as between the atoms. Most metals' empty p shells aren't projected on, so their neighbours' counts and shares take in part of that weight.", "The empty d shell of Ba is projected on for the shares, and not for the counts.", "The d shell of Ba is wide enough to take in part of the neighbours' states, so its weight in the filled states can be too high.", "These states are calculated without spin–orbit coupling, which would split Ba 5p and Br 4p.", "The remaining notes are on the crystal's structure and ground state.", "The gap in r²SCAN+rVV10 is typically 20 to 30% too narrow, by our tests."], "values": {"filled_shells": {"Ba 5p": {"electrons_per_atom": 6.0, "centre_eV": -12.72, "lower_mark_eV": -13.5, "upper_mark_eV": -12.0}, "As 4s": {"electrons_per_atom": 1.8, "centre_eV": -8.39, "lower_mark_eV": -10.4, "upper_mark_eV": -8.4}, "As 4p": {"electrons_per_atom": 4.9, "centre_eV": -0.48, "lower_mark_eV": -0.9, "upper_mark_eV": -0.2}, "N 2p": {"electrons_per_atom": 4.8, "centre_eV": -0.41, "lower_mark_eV": -0.9, "upper_mark_eV": -0.1}, "Br 4p": {"electrons_per_atom": 5.7, "centre_eV": -4.1, "lower_mark_eV": -4.5, "upper_mark_eV": -3.6}}, "shares_within_0.3_eV_of_the_valence_band_top_percent": {"N 2p": 56, "Ba 5d": 21, "As 4p": 16, "Br 4p": 1, "the rest": 6}, "shares_within_0.3_eV_of_the_conduction_band_bottom_percent": {"Ba 5d": 93, "N 2p": 2, "Br 4p": 1, "the rest": 4}, "shares_of_the_highest_filled_state_percent": {"N 2p": 65, "Ba 5d": 14, "As 4p": 12, "Br 4p": 2, "the rest": 7}, "shares_of_the_lowest_empty_state_percent": {"Ba 5d": 95, "N 2p": 1, "the rest": 4}}, "structure": {"cell": {"a": 7.443, "b": 12.927, "c": 8.292, "beta": 107.82}, "sites": [["Ba", "4i", 0.3068, 0, 0.8073], ["Ba", "8j", 0.2514, 0.1864, 0.1949], ["As", "2a", 0, 0, 0], ["N", "4g", 0, 0.3316, 0], ["Br", "2d", 0, 0.5, 0.5], ["Br", "4h", 0, 0.156, 0.5]], "relaxed_in": "r²SCAN+rVV10", "starting_structure": "a calculated one from the Alexandria database"}, "ground_state": {"method": "r²SCAN+rVV10", "program": "our DFT code", "energy_above_hull_meV_per_atom": 28, "magnetic_order": "none"}, "notes_on_the_results": {"notes": ["The highest energy at which Ba 5p holds most of the states is −12.27 eV, and the next band begins 1.60 eV above that."]}, "run_times": {"this_property": ["Our DFT code, r²SCAN+rVV10 single point with density of states, 2 runs (12 atoms, 4×4×4 k-mesh, 567-point k-mesh for the density of states): 53 to 57 s each on 16 vCPUs (Intel Xeon).", "Of these, the runs added for the analysis of the shells (methods run: r²SCAN+rVV10) used 14 vCPU-minutes.", "Of these, the runs added for the analysis of the band edges (methods run: r²SCAN+rVV10) used 15 vCPU-minutes.", "A calculation may also rest on runs that weren't added for it."]}}